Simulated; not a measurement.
{"formula": "Np(BH4)4", "space_group": "P4_2/nmc", "property": "refractive index and optical absorption", "method": {"name": "r²SCAN+rVV10 by independent particles, moved to HSE06's gap, without excitons, local fields, phonons or spin–orbit coupling", "program": "dft", "known_error": "We have no test on magnets, and in our tests on 54 other crystals with direct gaps over 1.2 eV, it missed the refractive index measured below the gap by 3% on average."}, "notes": ["Spin–orbit coupling, which is left out, splits a partly filled f shell, and may change the gap and this spectrum markedly.", "The onsets share the error of HSE06's gap. We have no test on such magnets, and in our tests on four magnetic dioxides of actinides HSE06 missed the measured gap by 0.3 eV on average.", "The remaining notes are on the crystal's structure and ground state.", "A partly filled 5f shell has several states in r²SCAN, and a calculation can end in one that is up to 0.1 eV per atom above the lowest, with another gap and another ranking of the magnetic orders.", "The ground state's moments on neptunium are the spins alone, without the orbital moments that spin–orbit coupling brings. The real moments on neptunium, and their order, may be quite different, or they may vanish.", "r²SCAN puts the filled 5f levels of neptunium too high and the empty ones too low, so the real gap may be much wider than r²SCAN's.", "r²SCAN+rVV10 can choose the wrong magnetic order, or give one to a crystal that really has none."], "caution": "Some of these results are doubtful; see the notes after them.", "values": {"refractive_index_at_long_wavelengths": 1.62, "electronic_permittivity": 2.61, "refractive_index_at_589_nm": 1.64, "refractive_index_at_589_nm_by_polarisation": {"across c": 1.63, "along c": 1.64}, "birefringence_at_long_wavelengths": 0.013, "birefringence_at_589_nm": 0.014, "abbe_number": 45, "onset_of_direct_absorption_at_1_per_μm_eV": 5.25, "onset_above_band_gap_eV": 1.41, "onset_of_direct_absorption_at_10_per_μm_eV": 5.89, "direct_absorption_at_589_nm_per_μm": 0, "efficiency_of_an_ideal_solar_cell_0.5_μm_thick_by_direct_absorption_percent": 0.0}, "structure": {"origin_choice": 2, "cell": {"a": 8.391, "c": 5.905}, "sites": [["Np", "2a", 0.75, 0.25, 0.75], ["B", "8g", 0.25, 0.5154, 0.0009], ["H", "8g", 0.25, 0.0171, 0.2077], ["H", "8g", 0.25, 0.0972, 0.8788], ["H", "16h", 0.1059, 0.6326, 0.5242]], "relaxed_in": "r²SCAN+rVV10", "starting_structure": "a measured one from the Crystallography Open Database"}, "ground_state": {"method": "r²SCAN+rVV10", "program": "dft", "energy_above_hull_meV_per_atom": 51, "magnetic_order": "ferromagnetic", "kind_of_order_is_decided_in_this_method": false}, "notes_on_the_results": {"notes": ["Every transition is moved up by 2.24 eV, which makes the least direct gap 3.86 eV, as in HSE06. That is also its band gap, to within 0.02 eV.", "The transition across r²SCAN+rVV10's least direct gap, at M, is forbidden or nearly so: its Kane energy 2|p|²/m is under 0.01 eV. No transition at that point up to 3.0 eV higher has a mean Kane energy of 1 eV.", "Direct absorption that is under 1 per μm, but can still matter in a thick piece, begins at the least direct gap of 3.86 eV.", "Some polarisation reaches 1 per μm at 4.46 eV, but from 4.70 to 5.09 eV none does, and only at 5.32 eV do they all. By axis, it is first reached at 4.57 eV across c and 4.46 eV along c. In between, the strongest absorption falls back to 0.00 per μm, at 4.86 eV.", "Up to 11 eV, the mean ε₂, smoothed by 0.1 eV, has peaks of 1.5 at 6.8 eV, 1.5 at 7.6 eV, 1.7 at 8.3 eV and 5.3 at 10.5 eV.", "The shift exceeds the gap that it corrects, so the strength of the absorption near the edge is uncertain. Where that absorption is strong, the index is uncertain too, even at long wavelengths. In a magnet one shift for all transitions is crude, and those within an ion's own shell, which colour many such crystals, are missing. Its magnetic order, with its orbitals, has less symmetry than the given structure, and so adds to any difference between polarisations. Domains, or warmth, would average that part out. With Np, spin–orbit coupling could lower the edge by anything from almost nothing to about 1.2 eV, and no value from this spectrum is corrected for that. If p, d or f levels of Np form a band edge, spin–orbit coupling mixes them, which can brighten a weak or forbidden transition, though not one that parity forbids, and can shrink the spread between polarisations. r²SCAN+rVV10 misplaces the f levels of Np, so the transitions from or to them are unreliable.", "The order of its spins splits polarisations that the given structure makes alike, so the spread of the onsets is unsure, and the birefringence may owe something to that order.", "A weaker band lies below the main absorption, and the onset at 1 per μm may be either's.", "The remaining notes are on the crystal's structure and ground state.", "Its volume ends 6% smaller than in the measured structure from which it began. The calculation leaves out thermal and zero-point expansion.", "The magnetic order is undecided, since the lowest states are too close to rank with confidence.", "A distortion to a lower symmetry strains the crystal by up to 2.1% and shifts atoms by up to 0.06 Å, which is averaged out in the structure that is given."]}, "run_times": {"this_property": ["HSE06 single point with band energies, 2 runs (42 atoms, 16 k-points, bands at 1 k-point, spin-polarised): 2.1 to 2.3 min each on 16 vCPUs (AMD EPYC).", "PBEsol+U single point, 2 runs (42 atoms, 8 k-points, spin-polarised): 10 to 12 s each on 4 vCPUs (AMD EPYC).", "PBEsol+U search for the lowest filling of the orbitals (42 atoms, 8 k-points, spin-polarised, light settings): 49 s on 4 vCPUs (AMD EPYC).", "r²SCAN+rVV10 single point with independent-particle optics, 2 runs (42 atoms, 120 k-points, spin-polarised): 54 s (1 k-point for the optics, 79 empty bands) and 5.7 min (126 empty bands, k·p interpolation between the k-points) on 16 vCPUs (AMD EPYC).", "Together these used 3.0 vCPU-hours."]}}